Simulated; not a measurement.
{"formula": "CaSe", "space_group": "Fm-3m", "property": "the elastic constants, and the bulk, shear and Young's moduli", "method": {"name": "small strains, starting from the crystal as relaxed in BEEF-vdW", "program": "VASP 6.6.1", "run_in": "BEEF-vdW", "as_run": ["VASP strained the relaxed crystal, in BEEF-vdW."], "in_general": "The cell is strained slightly along each independent direction, its atoms are relaxed, and the elastic constants are read from the stresses, in the ground state's own method and magnetic order. The moduli are Hill's means for a dense polycrystal at 0 K. They say how a perfect crystal gives at first, and nothing of when it yields or breaks. Our DFT code, VASP or ABINIT gives the forces and stresses, and our own scripts fit the constants to them. Outside our DFT code they also relax the atoms, and they correct VASP's stress for its cutoff."}, "notes": ["VASP strained the relaxed crystal, in BEEF-vdW."], "structure": {"cell": {"a": 6.002}, "sites": [["Ca", "4a", 0, 0, 0], ["Se", "4b", 0.5, 0.5, 0.5]], "relaxed_in": "BEEF-vdW", "starting_structure": "a measured one from the Crystallography Open Database"}, "values": {"bulk_modulus_in_GPa": 45, "shear_modulus_in_GPa": 32, "Young's_modulus_in_GPa": 77}, "notes_on_the_results": {"notes": ["Elastic constants in GPa (atoms relaxed under strains of about 1%): C₁₁ = 97.5, C₁₂ = 19.1, C₄₄ = 27.4.", "A polycrystal, by Hill's mean: bulk modulus 45.2 GPa, shear modulus 31.6 GPa, Young's modulus 76.9 GPa, Poisson's ratio 0.22."]}, "run_times": {"this_calculation": ["The learned potential PET-OMat, finite-difference Hessian to precondition DFT's relaxation, 2 runs (2 atoms): 1 s each on 4 vCPUs (AMD EPYC).", "VASP, BEEF-vdW relaxation in a fixed cell for the elastic constants, 2 runs (2 atoms, 7×7×7 k-mesh, 1 step): 20 to 34 s each on 16 vCPUs (AMD EPYC).", "Together these used 15 vCPU-minutes."]}}